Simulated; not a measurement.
{"formula": "Cd3InCr8S16", "space_group": "R3m", "property": "relaxed structure and formation energy", "method": {"name": "r²SCAN", "program": "dft", "known_error": "On magnetic metals in our tests, it missed measured formation enthalpies by 0.08 eV per atom and volumes by 2% on average. Its competing phases and elements may have used any of our builds. Put on one zero, their energies agreed within 0.13 meV per atom in nine of ten, but about one magnetic run in fifty ended in another state."}, "notes": ["A learned potential took the relaxation's first steps, and DFT finished it. No distortion of lower symmetry was looked for, except any that an order of spins or orbitals brings, so the crystal may be unstable against one.", "The hull is built from a list of measured and predicted phases of these elements, in the same method. Most of those were relaxed by a learned potential and then loosely by DFT, which in a few left the potential's cell as it was.", "In our tests the cohesive energies of 22 transition metals missed by 0.4 eV per atom on average, and a compound carries its elements' errors in proportion.", "The states at the Fermi level are averaged over about 0.1 eV.", "A label such as Cd1 counts that element's sites, in the structure's order.", "Our list of phases has no other structure of this formula, so none was compared.", "Without a U, r²SCAN can turn an insulating sulfide or selenide with moments into a metal, as r²SCAN did GaV₄S₈ in our tests, though most such metals had no gap in HSE06 either.", "r²SCAN can give a metal moments that are too large, or that the real one lacks, and can choose the wrong order."], "structure": {"cell": {"a": 7.288, "c": 35.701}, "sites": [["Cd", "3a", 0, 0, 0], ["Cd", "3a", 0, 0, 0.1251], ["Cd", "3a", 0, 0, 0.4998], ["In", "3a", 0, 0, 0.6246], ["Cr", "3a", 0, 0, 0.314], ["Cr", "3a", 0, 0, 0.8119], ["Cr", "9b", 0.165, 0.835, 0.8952], ["Cr", "9b", 0.1658, 0.8342, 0.3959], ["S", "3a", 0, 0, 0.1952], ["S", "3a", 0, 0, 0.4299], ["S", "3a", 0, 0, 0.6943], ["S", "3a", 0, 0, 0.9298], ["S", "9b", 0.1465, 0.8535, 0.768], ["S", "9b", 0.1471, 0.8529, 0.2686], ["S", "9b", 0.1864, 0.8136, 0.0236], ["S", "9b", 0.1868, 0.8132, 0.5229]], "relaxed_in": "r²SCAN", "before_relaxation": {"source": "a guess, made by putting other elements into another crystal's structure, and relaxing or resizing it with learned potentials", "space_group": "R3m", "cell": {"a": 7.304, "c": 35.644}, "sites": [["Cd", "3a", 0, 0, 0], ["Cd", "3a", 0, 0, 0.1249], ["Cd", "3a", 0, 0, 0.4996], ["In", "3a", 0, 0, 0.6245], ["Cr", "3a", 0, 0, 0.3138], ["Cr", "3a", 0, 0, 0.8114], ["Cr", "9b", 0.1644, 0.8356, 0.8949], ["Cr", "9b", 0.1657, 0.8343, 0.3956], ["S", "3a", 0, 0, 0.1954], ["S", "3a", 0, 0, 0.4295], ["S", "3a", 0, 0, 0.6938], ["S", "3a", 0, 0, 0.9294], ["S", "9b", 0.1464, 0.8536, 0.7675], ["S", "9b", 0.1479, 0.8521, 0.2685], ["S", "9b", 0.1871, 0.8129, 0.0232], ["S", "9b", 0.1872, 0.8128, 0.5227]]}}, "values": {"formation_energy_eV_per_atom": -0.99, "energy_above_hull_meV_per_atom": 8, "cohesive_energy_eV_per_atom": 3.88, "band_gap_eV": 0.0, "states_at_fermi_level_per_eV_per_atom": 0.26, "unenhanced_sommerfeld_coefficient_mJ_per_K2_per_mol_of_atoms": 0.61, "density_g_per_cm3": 4.19, "volume_Å3_per_atom": 19.55, "magnetic_order": "ferromagnetic", "kind_of_order_is_decided_in_this_method": true, "net_moment_μB_per_formula_unit": 24.54, "dimensions_of_bonding": 3, "is_polar": true, "nearest_neighbours_Å": {"Cr–S": 2.41, "Cd–S": 2.49, "In–S": 2.49}, "neighbours": {"Cd1, Cd2 and Cd3": "4 S at 2.49 to 2.51 Å [CdS₄ tetrahedron]", "In": "4 S at 2.49 Å [InS₄ tetrahedron]", "Cr1, Cr2, Cr3 and Cr4": "6 S at 2.41 to 2.46 Å [CrS₆ octahedron, angles 81 to 98°]", "S1, S2, S4, S5, S7 and S8": "3 Cr at 2.41 to 2.44 Å and 1 Cd at 2.49 to 2.51 Å", "S3 and S6": "3 Cr at 2.45 to 2.46 Å and 1 In at 2.49 Å"}, "shortest_distances_of_other_pairs_Å": {"Cr–Cr": 3.6}, "lowest_mixture_of_other_formulas": [{"formula": "CdCr2S4", "space_group": "Fd-3m", "share_of_atoms": 0.75, "formation_energy_eV_per_atom": -1.015, "structure_is_from": "the Materials Project"}, {"formula": "Cr2S3", "space_group": "R-3", "share_of_atoms": 0.179, "formation_energy_eV_per_atom": -1.044, "structure_is_from": "the Materials Project"}, {"formula": "InS", "space_group": "P6_3/mmc", "share_of_atoms": 0.071, "formation_energy_eV_per_atom": -0.707, "structure_is_by_analogy": true}], "energy_above_that_mixture_meV_per_atom": 8}, "notes_on_the_results": {"notes": ["Through its 4 S, each Cd shares corners with 12 Cr. Through its 4 S, In shares corners with 12 Cr. Through its 6 S, each Cr shares edges with 6 Cr, and corners with 3 to 6 Cd and 0 to 3 In.", "The formation energy is relative to hcp Cd, tetragonal In, antiferromagnetic bcc Cr and orthorhombic S₈.", "The InS in the mixture lies 5 meV per atom below a measured form, which is in space group Pnnm (COD 1540925).", "The relaxed crystal is itself among the listed phases, one built by analogy with a form of CuCd₃Cr₈S₁₆.", "Its Fermi level lies about 0.7 eV above a gap of about 1.0 eV, with 1 electron between them for every 28 atoms."]}, "run_times": {"relaxation_and_ground_state": ["The learned potential PET-OMat, first guess at the structure, which DFT may not use (28 atoms): 8 s on 4 vCPUs (AMD EPYC).", "r²SCAN single point, 2 runs (28 atoms): 34 s (64 k-points, light settings) and 76 s (25 k-points, spin-polarised) on 4 vCPUs (Intel Xeon).", "r²SCAN single point, 23 runs (spin-polarised): from 7 s (28 atoms, 64 k-points, light settings) to 87 s (28 atoms, 196 k-points) on 16 vCPUs, summing to 14 min.", "r²SCAN relaxation, 3 runs (spin-polarised): from 42 s (28 atoms, 196 k-points, 4 steps) to 2.0 min (56 atoms, 49 k-points, 4 steps) on 16 vCPUs, summing to 4.1 min.", "r²SCAN single point with band energies, 2 runs (28 atoms, 196 k-points, spin-polarised): 85 s (bands at 68 k-points) and 2.4 min (bands at 43 k-points) on 16 vCPUs (Intel Xeon).", "Together these used 6.1 vCPU-hours."]}}